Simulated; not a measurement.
{"formula": "KBaB5O9", "space_group": "P2_1/c", "property": "band gap", "method": {"name": "HSE06, without phonons or spin–orbit coupling, but for the values that name the coupling", "program": "dft"}, "notes": ["Coordinates of k are in the reciprocal axes of the conventional cell."], "values": {"band_gap_eV": 6.65, "gap_type": "indirect, but nearly direct", "valence_top_at": "zone-boundary point k = (0.5, 0, 0)", "conduction_bottom_at": "Γ", "least_direct_gap_eV": 6.67, "least_direct_gap_at": "Γ", "band_gap_with_spin_orbit_eV": 6.65}, "structure": {"cell": {"a": 6.73, "b": 8.36, "c": 14.311, "beta": 92.75}, "sites": [["K", "4e", 0.0136, 0.1425, 0.4024], ["Ba", "4e", 0.4272, 0.5322, 0.7267], ["B", "4e", 0.0388, 0.2085, 0.6796], ["B", "4e", 0.104, 0.5191, 0.3085], ["B", "4e", 0.2956, 0.7276, 0.3977], ["B", "4e", 0.3417, 0.1919, 0.571], ["B", "4e", 0.433, 0.691, 0.0578], ["O", "4e", 0.0576, 0.1178, 0.2064], ["O", "4e", 0.1266, 0.1218, 0.7618], ["O", "4e", 0.1516, 0.1733, 0.5959], ["O", "4e", 0.1666, 0.6665, 0.8413], ["O", "4e", 0.2547, 0.5594, 0.3718], ["O", "4e", 0.2847, 0.7499, 0.4975], ["O", "4e", 0.3801, 0.1586, 0.4792], ["O", "4e", 0.4065, 0.6711, 0.1487], ["O", "4e", 0.4924, 0.2432, 0.6315]], "relaxed_in": "r²SCAN", "starting_structure": "a calculated one from the Materials Project"}, "ground_state": {"method": "r²SCAN", "program": "dft", "energy_above_hull_meV_per_atom": 0, "band_gap_eV": 5.53, "magnetic_order": "none"}, "notes_on_the_results": {"notes": ["Spin–orbit coupling doesn't change the gap in r²SCAN on this structure, and so is taken not to change HSE06's."], "on_the_method": {"known_error": "In our tests on 19 crystals other than halides to which it gave over 6 eV, HSE06 missed the measured gap, mostly an edge of absorption, by 0.65 eV on average, and was usually too narrow."}}, "run_times": {"this_property": ["HSE06 single point with band energies (64 atoms, 8 k-points, bands at 5 k-points): 39 s on 32 vCPUs (AMD EPYC).", "r²SCAN+SOC single point with band energies (64 atoms, 12 k-points, with a search for the band edges over many further k-points): 47 s on 16 vCPUs (AMD EPYC).", "Together these used 33 vCPU-minutes.", "Of these, the runs added for a study of the band edges with spin–orbit coupling (methods run: r²SCAN+SOC) used 13 vCPU-minutes.", "A calculation may also rest on runs that weren't added for it."]}}